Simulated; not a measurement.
{"formula": "Co2NiRh", "space_group": "Pmma", "property": "electric field gradients and quadrupole couplings", "method": {"name": "r²SCAN", "program": "our DFT code", "known_error": "In our tests on 74 crystals, none a known magnet or with a U, 83 quadrupole couplings lay typically 10% from the measured ones, but small ones can be far off, and in four salts with nearly degenerate d orbitals Fe's Mössbauer splittings were mostly 1.6 to 3 times too large."}, "notes": ["The gradients are for atoms at rest. Vzz is the tensor's principal value of largest size. A coupling is the size of eQVzz/h, for the isotope's tabulated quadrupole moment Q (Stone, IAEA, INDC(NDS)-0833, 2021). A site's number counts its element's sites in the structure's order.", "The gradient at Ni is less sure than the known error says. In our repeats of gradients over 0.3 × 10²¹ V/m² that passed our other checks, our DFT code's and VASP's sizes differed by over a quarter at 17 of 48 sites of Ni and 12 of 44 of Ir, against 4% of all others.", "The gradients are those of the magnetic state, whose order, uneven filling of the orbitals or slight distortion can give a site a gradient or an asymmetry that the structure's symmetry forbids. Where it makes a site's atoms differ, the largest is given. An NQR line leaves out the hyperfine field of that order, which would split it.", "The remaining notes are on the crystal's structure and ground state.", "r²SCAN puts the magnetic metals Cr, Fe and Co too low in energy beside many of their compounds, so one that has been made can seem unstable, most of all where that element is among its competing phases.", "r²SCAN can give a metal moments that are too large, or that the real one lacks, and can choose the wrong order."], "caution": "Some of these results are doubtful; see the notes after them.", "structure": {"cell": {"a": 3.623, "b": 3.598, "c": 7.15}, "sites": [["Co", "2e", 0.25, 0, 0.1183], ["Co", "2f", 0.25, 0.5, 0.8827], ["Ni", "2e", 0.25, 0, 0.6311], ["Rh", "2f", 0.25, 0.5, 0.3645]], "relaxed_in": "r²SCAN", "starting_structure": "a calculated one from the Alexandria database"}, "values": {"sites": {"Co1": {"Vzz_1e21_V_per_m2": 1.68, "asymmetry": 0.09, "Vzz_axis": "along c", "isotope": "59Co", "quadrupole_coupling_size_MHz": 17.1, "highest_NQR_line_MHz": 3.66}, "Co2": {"Vzz_1e21_V_per_m2": 0.49, "asymmetry": 0.45, "Vzz_axis": "along b", "isotope": "59Co", "quadrupole_coupling_size_MHz": 4.94, "highest_NQR_line_MHz": 1.04}, "Ni": {"Vzz_1e21_V_per_m2": 1.61, "asymmetry": 0.69, "isotope": "61Ni", "quadrupole_coupling_size_MHz": 6.31, "highest_NQR_line_MHz": 3.4}, "Rh": {"Vzz_1e21_V_per_m2": -0.79, "asymmetry": 0.52}}}, "ground_state": {"method": "r²SCAN", "program": "our DFT code", "energy_above_hull_meV_per_atom": 41, "magnetic_order": "ferromagnetic"}, "notes_on_the_results": {"notes": ["By Löwdin's projections, Co1's d orbitals hold 7.71 electrons, and dxy + dx²−y² − (dxz + dyz)/2 − dz² is +0.08, with z along the axis of Vzz; Co2's d orbitals hold 7.70 electrons, and dxy + dx²−y² − (dxz + dyz)/2 − dz² is −0.03, with z along the axis of Vzz. These counts move charge from anions to cations, so they compare only between sites with like neighbours, and to about 0.03 electron. A positive imbalance makes Vzz more positive, but uneven p orbitals, which aren't counted, often outweigh it.", "At Ni and Rh, a coarser mesh of k-points may change the gradient by up to a quarter, or by 0.04 × 10²¹ V/m² where it is small.", "The remaining notes are on the crystal's structure and ground state.", "The ground state leaves out spin–orbit coupling, which is strong on Rh, and can change or remove the moments, and with them the order and any gap."]}, "run_times": {"this_property": ["Our DFT code, r²SCAN single point with electric field gradients, 2 runs (8 atoms, spin-polarised): 2.1 min (2,028 k-points) and 2.7 min (4,096 k-points) on 16 vCPUs (Intel Xeon).", "Our DFT code, r²SCAN single point (8 atoms, 900 k-points, spin-polarised): 58 s on 16 vCPUs (Intel Xeon).", "Together these used 92 vCPU-minutes."]}}